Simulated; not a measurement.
{"formula": "LiAgCl4", "space_group": "C2/c", "property": "refractive index and optical absorption", "method": {"name": "r²SCAN+rVV10 by independent particles, moved to HSE06's gap, without excitons, local fields, phonons or spin–orbit coupling", "program": "dft", "known_error": "In our tests on 54 crystals with direct gaps over 1.2 eV, it missed the refractive index measured below the gap by 3% on average, while Abbe numbers were about a quarter too high, and absorption near the edge was often only half the measured."}, "notes": ["Local fields would lower the index and the absorption most for light polarised perpendicular to its layers. In our tests on four layered semiconductors, that index less the one within the layers was 0.2 to 0.6 too high, so a large birefringence may be half the real one, and a small one many times too small or of the wrong sign.", "The onsets share the error of HSE06's gap. In our one test on a compound with trivalent Cu, Ag or Au, the mixed-valent AgO, HSE06's gap was a few tenths of an eV narrower than the measured one, though it often overstates other metals' gaps between d levels.", "Coordinates of k are in the reciprocal axes of the conventional cell."], "caution": "Some of these results are doubtful; see the notes after them.", "values": {"refractive_index_at_long_wavelengths": 2.38, "electronic_permittivity": 5.65, "refractive_index_at_589_nm": 3.38, "refractive_index_at_589_nm_by_polarisation": {"along b": 2.95, "at 14° from a": 3.29, "at 41° from c": 3.84}, "birefringence_at_long_wavelengths": 0.421, "birefringence_at_589_nm": 0.886, "abbe_number": null, "onset_of_direct_absorption_at_1_per_μm_eV": 1.83, "onset_above_band_gap_eV": 0.17, "onset_of_direct_absorption_at_10_per_μm_eV": 2.13, "direct_absorption_at_589_nm_per_μm": 8.4, "efficiency_of_an_ideal_solar_cell_0.5_μm_thick_by_direct_absorption_percent": 23.4}, "structure": {"cell": {"a": 12.552, "b": 3.787, "c": 12.467, "beta": 117}, "sites": [["Li", "4e", 0, 0.4486, 0.25], ["Ag", "4a", 0, 0, 0], ["Cl", "8f", 0.1148, 0.0371, 0.8975], ["Cl", "8f", 0.1348, 0.3645, 0.1519]], "relaxed_in": "r²SCAN+rVV10", "starting_structure": "a calculated one, made by putting other elements into a structure from the Materials Project or the Crystallography Open Database and relaxing it with the learned potential PET-OMat"}, "ground_state": {"method": "r²SCAN+rVV10", "program": "dft", "energy_above_hull_meV_per_atom": 17, "magnetic_order": "none"}, "notes_on_the_results": {"notes": ["Every transition is moved up by 0.84 eV, which makes the least direct gap 1.79 eV, as in HSE06. The band gap in HSE06 is 1.66 eV, and without phonons nothing is absorbed between the two.", "The transition across r²SCAN+rVV10's least direct gap, at the zone-boundary point k = (1, 0, 0), is forbidden or nearly so: its Kane energy 2|p|²/m is under 0.01 eV. The first transition at that point whose mean Kane energy is 1 eV or more lies 2.08 eV higher.", "Some polarisation reaches 1 per μm at 1.81 eV, and at 1.99 eV all of them do, a spread of 0.18 eV. The first polarisation lies at 43° from a and the last at 27° from a, 70° apart.", "Up to 9 eV, the mean ε₂, smoothed by 0.1 eV, has peaks of 9.2 at 2.8 eV and 5.0 at 4.5 eV.", "Light of 589 nm lies above the direct gap, so the index there is the real part of a complex one, which we haven't tested and which can change fast with the wavelength. The mean index rises by 0.0127 from 656 to 486 nm, for an Abbe number of 187.1, which doesn't count, since the crystal absorbs at or near those wavelengths.", "Sunlight (AM1.5G) offers 23.7 mA/cm² above the band gap of 1.66 eV, of which a film 500 nm thick on a mirror, with no reflection at its front, absorbs 18.7 by direct transitions. With only the radiative loss of a perfect absorber with that gap, a film's efficiency would be 23.4%.", "In hindsight, the test on AgO probably shows no error of HSE06's.", "The remaining notes are on the crystal's structure and ground state.", "At its size, the gap in r²SCAN+rVV10 is typically 20 to 40% too narrow, by our tests, and can be under half the real one."]}, "run_times": {"this_property": ["HSE06 single point with band energies (12 atoms, 64 k-points, bands at 5 k-points): 26 s on 16 vCPUs (Intel Xeon).", "r²SCAN+rVV10 single point with independent-particle optics (12 atoms, 135 k-points, 100 bands, k·p interpolation between the k-points): 34 s on 16 vCPUs (Intel Xeon).", "r²SCAN+rVV10 single point with independent-particle optics (12 atoms, 135 k-points, 1 k-point for the optics, 18 empty bands): 13 s on 16 vCPUs (Intel Xeon).", "Together these used 19 vCPU-minutes."]}}